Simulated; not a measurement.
{"title": "Co-reactant's ligand exchange, on α-cristobalite SiO₂(101) with 4.9 single silanols per nm²: first HfCl₄ binds at O–H and loses Cl as HCl; and in this step H₂ replaces the grafted group's Cl with H, releasing HCl", "sort": "co-reactant's ligand exchange", "process": "Steps of this sort occur in a co-reactant's half-cycle of atomic layer deposition. These molecules and this surface are one of many combinations that were calculated for comparison, and need not be a working process.", "equation": "O–HfCl₃* + H₂ → O–HfHCl₂* + HCl", "notation": "A star marks what is bound to the surface. The atoms before a grafted atom count the surface's hydrogens that its ligands have taken, and it may be bonded to more.", "surface": "α-cristobalite SiO₂(101) with 4.9 single silanols per nm², carrying the product of O–H* + HfCl₄ → O–HfCl₃* + HCl. Its Hf atom is bonded to one O and one OH of the face's own", "molecules": ["HfCl₄, hafnium tetrachloride", "H₂, hydrogen", "HCl, hydrogen chloride"], "series": [{"series": "on α-cristobalite SiO₂(101) with 4.9 single silanols per nm²: first MCl₄ binds at O–H and loses Cl as HCl; and in this step H₂ replaces the grafted group's Cl with H, releasing HCl", "what_changes": "the central atom M", "here": "Hf"}, {"series": "on α-cristobalite SiO₂(101) with 4.9 single silanols per nm²: first HfL₄ binds at O–H and loses L as HL; and in this step H₂ replaces the grafted group's L with H, releasing HL", "what_changes": "the ligand L", "here": "Cl"}, {"series": "on α-cristobalite SiO₂(101) with 4.9 single silanols per nm²: first HfCl₄ binds at O–H and loses Cl as HCl; and in this step HY replaces the grafted group's Cl with Y, releasing HCl", "what_changes": "the molecule HY", "here": "H₂"}], "method": {"slab": "The slab was cut from the bulk crystal, with two sheets of tetrahedra. Its lowest layers are held at the bulk's places, and their cut bonds are capped with H. Its top was annealed with the learned potential PET-MAD-S 1.6, and r²SCAN+rVV10 then chose among several forms. The cell has r²SCAN+rVV10's own lattice constants. For this record DFT relaxed all but the 40 held atoms of the slab's 115 (HfSi₃₂H₁₅O₆₄Cl₃), in a periodic cell of 12.86 by 12.86 Å at 99° (1.63 nm²) that is 27.5 Å high.", "dft": "Plane-wave PAW DFT in our DFT code, with a cutoff of 540 eV (around which the plane waves fade out), the Γ point alone, Gaussian smearing of 0.01 eV and a dipole correction. Each gas is one molecule in a box, at the same cutoff. Structures were converged on r²SCAN+rVV10's own forces, to 0.03 eV/Å unless a doubt says otherwise, by our optimiser, in which a learned potential only chooses the next point. Each energy is then a single point with a search for lower electronic states, magnetic ones included. The values in HSE06-D3(BJ), rev-vdW-DF2, RPBE and ωB97M-V are such single points on r²SCAN+rVV10's structures, and not those methods' own minima or saddles. RPBE has no dispersion term, so can put a state that dispersion binds, as it does a large adsorbed molecule, far too high.", "search": "Paths were searched with the potential PET-MAD (PET-MAD-S 1.6, learned from r²SCAN without spin), with D3(BJ) added. From 3 choices of reacting atoms it relaxed 215 poses with the bonds half made, tried to climb from 27 of them to saddles, and drove the bonds from 20 other starts, and found 42 paths, repeats included. A second learned potential made 148 further searches for saddles and relaxed 200 poses of the adsorbed gas. 9 of the lowest paths were then tried in DFT. The record gives one that runs downhill from the gas if there is one, and otherwise the lowest, preferring those without side reactions. Each saddle has a negative curvature in DFT, and was followed down on both sides. A lower path, or another reaction altogether, may exist. Any barrier between the gas and the path's start wasn't searched for in DFT.", "zero_point_terms": "They are harmonic, from the vibrations of 9 atoms at and around the reacting bonds, with all the others held. Each is for r²SCAN+rVV10's own states, and needn't suit a method whose value is between others.", "warnings": "The optimiser's points go through the program's interface for dynamics, which can warn of a trajectory's energy whenever the search jumps to an unrelated structure. A real change of electronic state at a given structure shows against its single point, and is then listed as a doubt."}, "known_errors": ["This sort of step missed our check against measurements. Against 4 measured apparent activation energies, of silanes with silica's OH and of water with Al–CH₃, with zero-point terms added, r²SCAN+rVV10 was off by 0.27 eV on average (31% of their mean size), and too low in 2. On the same structures the error was 0.26 eV (30%) in HSE06-D3(BJ), 0.28 eV (33%) in rev-vdW-DF2, 0.48 eV (56%) in RPBE. Of 5 differences over 0.3 eV between those cases, r²SCAN+rVV10 had the right sign in 3, and was off by 0.45 eV (55%) on average. One reference was measured in supercritical CO₂, and one is our slope through two measured rates. No barrier of a metal precursor, or on a nitride, was checked. As a rough test of energies, one molecule's ligand exchanges in r²SCAN+rVV10 released this share of a whole cycle's measured heat, which includes the film's condensation: 72% for Al₂O₃.", "In 97 random steps of this kind, searched with one potential, a second search with twice the tries found a path more than 0.1 eV lower, or one with no barrier, in 16, where barriers averaged 0.9 eV. Three slower ones hadn't ended, and neither search can find a mechanism that wasn't among its routes.", "On our structures, mostly of non-metals, VASP's single points repeated 133 of r²SCAN+rVV10's barriers to 0.008 eV on average (1% of their mean size), and 159 reaction energies to 0.012 eV (1%). A finer k-mesh moved such values by under 0.01 eV on average (under 1%), and by 0.17 eV at most.", "Energies are electronic ones, extrapolated to no smearing, with no zero-point, thermal or entropy terms and no spin–orbit coupling. They hold for this slab and coverage, and the slab's size wasn't varied for this case."], "reacting_bonds": {"site_and_mechanism": "at the grafted Hf, with the molecule's hydrogen going straight to the Cl", "bonds_to_form": ["H117–Cl114", "Hf112–H116"], "bonds_to_break": ["H116–H117"], "bonds_free_to_break_or_stay": ["Hf112–Cl114"]}, "outcome": "One saddle was found on the path. The path's largest rise is from the adsorbed complex to the products apart.", "values": [{"quantity": "barrier", "definition": "The energy of the saddle less that of the adsorbed complex. The path itself starts 0.05 eV above the latter, and no barrier between those two was calculated.", "eV": {"r²SCAN+rVV10": 1.65, "HSE06-D3(BJ)": 1.66, "rev-vdW-DF2": 1.63, "RPBE": 1.71, "ωB97M-V": 1.86}, "agreement": "The slab's 4 methods with dispersion span 0.23 eV, or 14% of r²SCAN+rVV10's value.", "zero_point_term_to_add_eV": {"r²SCAN+rVV10": 0.07}}, {"quantity": "saddle's energy from the gas", "definition": "The energy of the saddle less that of the reactants apart. It's negative where the saddle lies below the gas's level.", "eV": {"r²SCAN+rVV10": 1.58, "HSE06-D3(BJ)": 1.56, "rev-vdW-DF2": 1.55, "RPBE": 1.72, "ωB97M-V": 1.77}, "agreement": "The slab's 4 methods with dispersion agree on the sign, and span 0.22 eV, or 14% of r²SCAN+rVV10's value. RPBE, without dispersion, has the same sign as r²SCAN+rVV10.", "zero_point_term_to_add_eV": {"r²SCAN+rVV10": 0.1}}, {"quantity": "reverse barrier", "definition": "The energy of the saddle less that of the path's end.", "eV": {"r²SCAN+rVV10": 0.03, "HSE06-D3(BJ)": 0.11, "rev-vdW-DF2": 0.06, "RPBE": 0.17, "ωB97M-V": 0.15}, "agreement": "The slab's 4 methods with dispersion span 0.12 eV.", "zero_point_term_to_add_eV": {"r²SCAN+rVV10": 0.0}}, {"quantity": "largest rise", "definition": "Each method's own largest rise from one state to a later one, between the reactants and the products, among the states that it calculated. In r²SCAN+rVV10 it's from the adsorbed complex to the products apart.", "eV": {"r²SCAN+rVV10": 2.06, "HSE06-D3(BJ)": 1.96, "rev-vdW-DF2": 1.97, "RPBE": 1.72, "ωB97M-V": 1.95}, "agreement": "The slab's 4 methods with dispersion span 0.11 eV, or 5% of r²SCAN+rVV10's value.", "zero_point_term_to_add_eV": {"r²SCAN+rVV10": 0.03}}, {"quantity": "adsorption energy", "definition": "The energy of the adsorbed complex less that of the reactants apart. It's negative where the gas binds, before it reacts. Only places near the reacting sites were searched.", "eV": {"r²SCAN+rVV10": -0.07, "HSE06-D3(BJ)": -0.1, "rev-vdW-DF2": -0.08, "RPBE": 0.01, "ωB97M-V": -0.09}, "agreement": "The slab's 4 methods with dispersion agree on the sign, and span 0.03 eV.", "zero_point_term_to_add_eV": {"r²SCAN+rVV10": 0.03}}, {"quantity": "reaction energy", "definition": "The energy of the products apart less that of the reactants apart. It's negative where the step releases energy. The surface after was relaxed from this path's end, and may not be in its lowest form.", "eV": {"r²SCAN+rVV10": 1.98, "HSE06-D3(BJ)": 1.86, "rev-vdW-DF2": 1.89, "RPBE": 1.66, "ωB97M-V": 1.87}, "agreement": "The slab's 4 methods with dispersion agree on the sign, and span 0.12 eV, or 6% of r²SCAN+rVV10's value. RPBE, without dispersion, has the same sign as r²SCAN+rVV10.", "zero_point_term_to_add_eV": {"r²SCAN+rVV10": 0.06}}, {"quantity": "reaction energy before anything leaves", "definition": "The energy of the path's end less that of the reactants apart.", "eV": {"r²SCAN+rVV10": 1.54, "HSE06-D3(BJ)": 1.45, "rev-vdW-DF2": 1.49, "RPBE": 1.55, "ωB97M-V": 1.62}, "agreement": "The slab's 4 methods with dispersion agree on the sign, and span 0.17 eV, or 11% of r²SCAN+rVV10's value. RPBE, without dispersion, has the same sign as r²SCAN+rVV10.", "zero_point_term_to_add_eV": {"r²SCAN+rVV10": 0.1}}, {"quantity": "desorption energy of what leaves", "definition": "The energy of the products apart less that of the path's end. It includes the surface's relaxation afterwards, and no barrier to it was searched for.", "eV": {"r²SCAN+rVV10": 0.44, "HSE06-D3(BJ)": 0.41, "rev-vdW-DF2": 0.41, "RPBE": 0.11, "ωB97M-V": 0.24}, "agreement": "The slab's 4 methods with dispersion agree on the sign, and span 0.20 eV, or 45% of r²SCAN+rVV10's value. RPBE, without dispersion, has the same sign as r²SCAN+rVV10.", "zero_point_term_to_add_eV": {"r²SCAN+rVV10": -0.04}}], "rate_constants": {"about": "log₁₀ of rates in s⁻¹ over one saddle at one site, by harmonic transition-state theory. Each takes its method's energies, and r²SCAN+rVV10's quantum vibrations of the atoms that the zero-point terms cover, with those under 50 cm⁻¹ raised to that. The spread is that of the methods with dispersion. It isn't the whole error, since tunnelling, other paths, anharmonic motion and the other atoms' entropy are left out. None is given where a barrier is too low for the theory, or from a molecule that the method binds by under 3kT. They haven't been checked against measurements, and aren't rates of growth or etching.", "tables": [{"of": "From the gas over the saddle. It's for a free site and an ideal gas at 1 Torr, and holds while adsorbed molecules mostly desorb again. None is given where they would mostly fill the site. The products lie above this saddle, so the whole step can be far slower.", "rates": [{"celsius": 100, "log10_per_second": {"r²SCAN+rVV10": -18.2, "HSE06-D3(BJ)": -18.0, "rev-vdW-DF2": -17.8, "RPBE": -20.2, "ωB97M-V": -20.8}, "spread_in_decades": 3.0}, {"celsius": 200, "log10_per_second": {"r²SCAN+rVV10": -13.7, "HSE06-D3(BJ)": -13.5, "rev-vdW-DF2": -13.4, "RPBE": -15.2, "ωB97M-V": -15.7}, "spread_in_decades": 2.3}, {"celsius": 300, "log10_per_second": {"r²SCAN+rVV10": -10.7, "HSE06-D3(BJ)": -10.5, "rev-vdW-DF2": -10.5, "RPBE": -12.0, "ωB97M-V": -12.4}, "spread_in_decades": 1.9}, {"celsius": 400, "log10_per_second": {"r²SCAN+rVV10": -8.6, "HSE06-D3(BJ)": -8.5, "rev-vdW-DF2": -8.4, "RPBE": -9.7, "ωB97M-V": -10.1}, "spread_in_decades": 1.7}]}, {"of": "Backwards from the path's end over the saddle. The molecule can desorb instead, so this doesn't rank gases by how readily they react.", "rates": [{"celsius": 100, "log10_per_second": {"r²SCAN+rVV10": 11.7, "HSE06-D3(BJ)": 10.7, "rev-vdW-DF2": 11.3, "RPBE": null, "ωB97M-V": 10.2}, "spread_in_decades": 1.5}, {"celsius": 200, "log10_per_second": {"r²SCAN+rVV10": 11.8, "HSE06-D3(BJ)": 11.0, "rev-vdW-DF2": 11.5, "RPBE": null, "ωB97M-V": 10.6}, "spread_in_decades": 1.2}, {"celsius": 300, "log10_per_second": {"r²SCAN+rVV10": 11.8, "HSE06-D3(BJ)": 11.2, "rev-vdW-DF2": 11.6, "RPBE": null, "ωB97M-V": 10.9}, "spread_in_decades": 0.9}, {"celsius": 400, "log10_per_second": {"r²SCAN+rVV10": 11.9, "HSE06-D3(BJ)": 11.3, "rev-vdW-DF2": 11.7, "RPBE": null, "ωB97M-V": 11.0}, "spread_in_decades": 0.9}]}]}, "notes": ["A separate search over sites and conformers found no product of this equation alone that lies more than 0.05 eV below this path's."], "states": {"about": "All of these are r²SCAN+rVV10's, unless a key names another method. An atom's number is its place in the cell, and a bonded neighbour is any atom within about 1.3 times the sum of the covalent radii, which at a saddle can be a mere contact. Energies count from the surface before the step, with any arriving gas far away. An imaginary wavenumber is from DFT's curvature along a direction that the optimiser's model gave, so its size is a lower limit. Stiff vibrations are the harmonic ones above 1300 cm⁻¹, of the atoms around the reacting bonds alone. A slab's gap and edges are those of the whole thin slab at its k-points, surface states and underside included, so they aren't the material's own. Where a molecule has no bound empty level, its LUMO is a state of its box. The dipole is the whole cell's, and is positive where its positive end is on top.", "in_order": [{"state": "the surface before the step", "is": "a minimum", "lengths_Å": {"Hf112–Cl114": 2.36}, "stiff_vibrations_per_cm": [3567], "bonded_neighbours_Å": {"Hf112": "O98 1.92, O104 2.35, Cl113 2.33, Cl114 2.36, Cl115 2.38", "Cl114": "Hf112 2.36"}, "bader_charges_e": {"Hf112": 2.54, "Cl114": -0.65}, "gap_eV": {"r²SCAN+rVV10": 5.37, "HSE06-D3(BJ)": 6.35}, "band_edges_from_the_vacuum_eV": {"r²SCAN+rVV10": {"highest_filled": -8.23, "lowest_empty": -2.86}, "HSE06-D3(BJ)": {"highest_filled": -8.85, "lowest_empty": -2.5}}, "dipole_e_Å": -0.46}, {"state": "the arriving gas", "is": "a molecule of H₂", "lengths_Å": {"H116–H117": 0.74}, "stiff_vibrations_per_cm": [4432], "bonded_neighbours_Å": {"H116": "H117 0.74", "H117": "H116 0.74"}, "bader_charges_e": {"H116": 0.0, "H117": 0.0}, "homo_lumo_gap_eV": {"r²SCAN+rVV10": 10.91, "HSE06-D3(BJ)": 11.49}}, {"state": "the adsorbed complex", "is": "a minimum off the path, the lowest that was found with the gas whole, which may lie at another site", "energy_eV": -0.07, "lengths_Å": {"H116–H117": 0.74, "H116–O67": 3.0, "H116–Si84": 3.54}, "stiff_vibrations_per_cm": [3601, 4397], "bonded_neighbours_Å": {"O67": "Si74 1.61, Si63 1.62", "Si84": "O79 1.61, O88 1.62, O60 1.62, O107 1.62", "H116": "H117 0.74", "H117": "H116 0.74"}, "bader_charges_e": {"O67": -1.68, "Si84": 3.35, "H116": 0.01, "H117": -0.01, "sum over the atoms from the gas": 0.0}, "gap_eV": {"r²SCAN+rVV10": 5.37, "HSE06-D3(BJ)": 6.35}, "dipole_e_Å": -0.44}, {"state": "the path's start", "is": "a minimum", "energy_eV": -0.03, "lengths_Å": {"H117–Cl114": 2.73, "Hf112–H116": 2.63, "H116–H117": 0.75, "Hf112–Cl114": 2.39}}, {"state": "the saddle", "is": "a saddle", "energy_eV": 1.58, "lengths_Å": {"H117–Cl114": 1.46, "Hf112–H116": 1.9, "H116–H117": 1.09, "Hf112–Cl114": 3.5}, "angles_deg": {"H116–H117–Cl114": 173, "Hf112–Cl114–H117": 34, "H117–H116–Hf112": 105, "Cl114–Hf112–H116": 45}, "imaginary_wavenumber_per_cm": 97, "stiff_vibrations_per_cm": [1311, 1654, 3514], "bonded_neighbours_Å": {"Hf112": "H116 1.90, O98 1.92, O104 2.28, Cl113 2.31, Cl115 2.36", "Cl114": "H117 1.46", "H116": "Hf112 1.90", "H117": "Cl114 1.46"}, "bader_charges_e": {"Hf112": 2.51, "Cl114": -0.5, "H116": -0.45, "H117": 0.33}, "gap_eV": {"r²SCAN+rVV10": 4.96, "HSE06-D3(BJ)": 5.87}, "dipole_e_Å": -0.44}, {"state": "the path's end", "is": "a minimum", "energy_eV": 1.54, "lengths_Å": {"H117–Cl114": 1.37, "Hf112–H116": 1.86, "H116–H117": 1.29, "Hf112–Cl114": 4.14}, "stiff_vibrations_per_cm": [1555, 2010, 3547], "bonded_neighbours_Å": {"Hf112": "H116 1.86, O98 1.92, O104 2.28, Cl113 2.32, Cl115 2.38", "Cl114": "H117 1.37", "H116": "Hf112 1.86", "H117": "Cl114 1.37"}, "bader_charges_e": {"Hf112": 2.49, "Cl114": -0.43, "H116": -0.5, "H117": 0.35}, "gap_eV": {"r²SCAN+rVV10": 5.24, "HSE06-D3(BJ)": 6.17}, "dipole_e_Å": -0.49}, {"state": "the surface after the step", "is": "a minimum", "lengths_Å": {"Hf112–H116": 1.84}, "stiff_vibrations_per_cm": [1678, 3591], "bonded_neighbours_Å": {"Hf112": "H116 1.84, O98 1.92, O104 2.30, Cl113 2.32, Cl115 2.40", "H116": "Hf112 1.84"}, "bader_charges_e": {"Hf112": 2.47, "H116": -0.55}, "gap_eV": {"r²SCAN+rVV10": 5.2, "HSE06-D3(BJ)": 6.16}, "band_edges_from_the_vacuum_eV": {"r²SCAN+rVV10": {"highest_filled": -7.75, "lowest_empty": -2.56}, "HSE06-D3(BJ)": {"highest_filled": -8.34, "lowest_empty": -2.18}}, "dipole_e_Å": -0.48}, {"state": "the leaving gas", "is": "a molecule of HCl", "lengths_Å": {"H117–Cl114": 1.28}, "stiff_vibrations_per_cm": [2972], "bonded_neighbours_Å": {"Cl114": "H117 1.28", "H117": "Cl114 1.28"}, "bader_charges_e": {"Cl114": -0.29, "H117": 0.29}, "homo_lumo_gap_eV": {"r²SCAN+rVV10": 7.77, "HSE06-D3(BJ)": 8.29}}]}, "structures": {"about": "Positions in Å of the reacting groups and the atoms that hold them, with the vacuum along +z. The slab is periodic in its plane, so two bonded atoms may be printed a cell apart. The minima and saddles are r²SCAN+rVV10's.", "the path's start": "O98 1.63 11.25 13.83; O104 4.69 11.34 14.11; Hf112 2.75 11.51 15.36; Cl113 1.12 11.86 16.99; Cl114 3.28 9.27 16.01; Cl115 3.55 13.79 15.44; H116 4.50 12.05 17.24; H117 4.46 11.32 17.38", "the saddle": "O98 1.66 11.20 13.85; O104 4.71 11.34 14.08; Hf112 2.82 11.56 15.34; Cl113 1.37 11.40 17.14; Cl114 2.58 8.07 15.59; Cl115 3.54 13.79 15.62; H116 3.87 10.20 16.15; H117 3.32 9.27 15.98", "the path's end": "O98 1.63 11.21 13.83; O104 4.70 11.37 14.10; Hf112 2.78 11.64 15.30; Cl113 1.30 11.51 17.08; Cl114 2.90 7.54 15.88; Cl115 3.62 13.84 15.64; H116 3.60 10.09 15.94; H117 3.18 8.88 15.98"}, "run_times": ["search for the lowest product with the learned potential PET-MAD and D3(BJ), 2 runs (117 atoms): 274 to 749 s each on 16 vCPUs (AMD EPYC).", "first guesses at the step's saddles with the learned potential PET-MAD and D3(BJ), 2 runs (117 atoms): 222 to 359 s each on 16 vCPUs (AMD EPYC, Intel Xeon).", "relaxations with a learned potential, and not DFT, 3 runs (115 to 117 atoms): 19 to 51 s each on one shared H100.", "checks of the proposed structures with the learned potential PET-MAD and D3(BJ), 3 runs (117 atoms): 31 to 115 s each on 8 vCPUs (AMD EPYC, Intel Xeon).", "r²SCAN+rVV10 relaxation in our DFT code, with the learned potential PET-MAD choosing the steps, 14 runs (112 to 117 atoms): 25 to 90 s each on 16 vCPUs (AMD EPYC, Intel Xeon).", "r²SCAN+rVV10 single point in our DFT code, with a search for lower electronic states, 17 runs (112 to 117 atoms): 40 to 147 s each on 16 vCPUs (AMD EPYC, Intel Xeon).", "r²SCAN+rVV10 relaxation of a molecule in our DFT code, with the learned potential PET-MAD choosing the steps, 3 runs (2 to 5 atoms): 12 to 22 s each on 8 vCPUs (AMD EPYC).", "r²SCAN+rVV10 single point of a molecule in our DFT code, with a search for lower electronic states, 3 runs (2 to 5 atoms): 14 to 31 s each on 8 vCPUs (AMD EPYC).", "search for the step's paths with the learned potential PET-MAD and D3(BJ) (117 atoms): 2,251 s on 16 vCPUs (Intel Xeon).", "searches for saddles and their ends with a learned potential, and not DFT, 3 runs (117 atoms): 15 to 131 s each on one shared H100.", "turning groups about their bonds, with no energies: 3 s on 4 vCPUs (AMD EPYC).", "r²SCAN+rVV10 search for saddles and their ends in our DFT code, with the learned potential PET-MAD choosing the steps (117 atoms): 3,304 s on 16 vCPUs (Intel Xeon).", "rev-vdW-DF2 single point of a molecule in our DFT code, with a search for lower electronic states, 2 runs (2 atoms): 13 to 22 s each on 8 vCPUs (AMD EPYC).", "RPBE single point of a molecule in our DFT code, with a search for lower electronic states, 2 runs (2 atoms): 9 to 11 s each on 8 vCPUs (AMD EPYC).", "HSE06-D3(BJ) single point of a molecule in our DFT code, with a search for lower electronic states, 2 runs (2 atoms): 14 to 20 s each on 8 vCPUs (AMD EPYC).", "ωB97M-V single point of a molecule in our DFT code, with a search for lower electronic states, 2 runs (2 atoms): 34 to 40 s each on 8 vCPUs (AMD EPYC).", "rev-vdW-DF2 single point in our DFT code, with a search for lower electronic states (115 atoms): 46 s on 16 vCPUs (AMD EPYC).", "RPBE single point in our DFT code, with a search for lower electronic states (115 atoms): 41 s on 16 vCPUs (Intel Xeon).", "HSE06-D3(BJ) single point in our DFT code, with a search for lower electronic states (115 atoms): 17 s on one H200.", "ωB97M-V single point in our DFT code, with a search for lower electronic states (115 atoms): 38 s on one H200.", "rev-vdW-DF2 single points on 4 structures in our DFT code, with a search for lower electronic states (117 atoms): 277 s on 16 vCPUs (AMD EPYC).", "RPBE single points on 4 structures in our DFT code, with a search for lower electronic states (117 atoms): 166 s on 16 vCPUs (AMD EPYC).", "HSE06-D3(BJ) single points on 4 structures in our DFT code, with a search for lower electronic states (117 atoms): 59 s on one H200.", "ωB97M-V single points on 4 structures in our DFT code, with a search for lower electronic states (117 atoms): 158 s on one H200.", "r²SCAN+rVV10 force constants by finite differences in our DFT code, 5 runs (115 to 117 atoms): 370 to 713 s each on 16 vCPUs (AMD EPYC).", "r²SCAN+rVV10 force constants by finite differences in our DFT code, 2 runs (2 atoms): 28 to 41 s each on 8 vCPUs (AMD EPYC)."]}